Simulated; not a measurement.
{"material": "Si₀.₄₃₇₅Ge₀.₅₆₂₅/Ge on Si₀.₃₇₅Ge₀.₆₂₅(110)", "family": "junctions of silicon, germanium and tin", "design": {"substrate": "Si0.375Ge0.625", "face": "110", "first": "Si0.4375Ge0.5625", "second": "Ge"}, "junction": "Si₀.₄₃₇₅Ge₀.₅₆₂₅/Ge on Si₀.₃₇₅Ge₀.₆₂₅(110)", "substrate": "Si0.375Ge0.625", "face": "110", "method": "VASP. Each layer is strained to the substrate's lattice and relaxed in r²SCAN+rVV10. Its band edges are HSE06's, plus the shift that spin–orbit coupling gives the valence edge in r²SCAN. A superlattice of the two, relaxed in r²SCAN, lines them up. An alloy's conduction edge is the centre of its lowest unfolded valley. Its valence edge comes from the centre of its cell's three top levels, split again by the standard three-band formula, with its parents' calculated splitting under this strain and the cell's own strength of spin–orbit coupling.", "check_against_measurements": {"summary": "Against 19 measured junctions on (001), the barrier for holes missed by 0.10 eV on average, which passed narrowly. Most were measured by only one laboratory each, 17 have pure silicon as one side, and only three differ in tin, by up to 10%. The four barriers for electrons all join silicon to alloys with at most 35% germanium, so those in germanium-rich or tin alloys are unchecked, as are junctions of germanium with its tin alloys, the (110) face and the gaps.", "properties": {"barrier for holes": {"bar": "met", "least_change_taken_as_resolved": "0.2 eV"}, "barrier for electrons": {"bar": "missed, with only four measured junctions against the six needed, though those were 0.05 eV off on average", "least_change_taken_as_resolved": "0.2 eV"}}}, "limits": "The atoms are at rest and the interfaces abrupt. Each layer is taken as coherent and uniform, whether or not it could be grown so. This method's gaps are mostly too small, by up to about 0.3 eV in cubic III–V compounds, 0.5 in cubic II–VI ones and 0.9 in ZnO, so it can close a narrow gap that is really open. Against the centre of the top levels in cells of 256 atoms, in r²SCAN without spin–orbit coupling, an alloy's valence edge was mostly within 0.04 eV, but up to 0.12 too low in alloys of very unlike anions, whose highest, partly localised level lay up to 0.18 above it. The small cell also mixes the valleys, so the conduction edge can lie 0.3 eV above the cell's lowest level, and is then uncertain by about 0.1.", "definition": "A barrier is the step in energy that a carrier meets in passing from the first layer into the second, as the mean of the superlattice's two interfaces. For electrons it is the second layer's conduction edge less the first's, and for holes the first layer's valence edge less the second's.", "barriers_eV": {"HSE06": {"electrons": 0.06, "holes": -0.407}, "HSE06 with spin–orbit coupling": {"electrons": 0.06, "holes": -0.442}}, "alignment_as_calculated": "of type II, with electrons in the first layer and holes in the second, whose edges lie 0.54 eV apart, though its smaller barrier is near enough to zero for the method's error to change the type", "first_layer": {"material": "Si0.4375Ge0.5625", "cell": "one special quasirandom structure of 32 atoms", "unstrained_a_by_Vegards_law_A": 5.555, "mean_strain_in_plane_percent": 0.23, "strain_along_growth_axis_percent": -0.32, "mean_tensile_stress_in_plane_GPa": 0.8, "mean_bond_lengths_A": {"Ge–Ge": 2.443, "Si–Ge": 2.401, "Si–Si": 2.363}, "band_gap_eV": {"HSE06": 1.039, "HSE06 with spin–orbit coupling": 0.984}, "HSE06_valleys_above_conduction_edge_eV": {"Δ": [0.0, 0.0, 0.0], "X": [0.13, 0.13, 0.11], "L": [0.29, 0.3, 0.36, 0.34], "Γ": [1.21]}, "splitting_of_top_two_valence_bands_from_its_parents_under_this_strain_eV": 0.02, "small_cells_own_highest_level_above_the_valence_edge_eV": 0.017, "structure_before_relaxing": {"cell_A": [[7.874, 0.0, 0.0], [0.0, 11.136, 0.0], [0.0, 0.0, 7.845]], "symbols": ["Si", "Ge", "Ge", "Si", "Ge", "Si", "Ge", "Si", "Si", "Si", "Ge", "Si", "Ge", "Si", "Ge", "Ge", "Ge", "Ge", "Si", "Si", "Ge", "Ge", "Si", "Ge", "Ge", "Ge", "Si", "Ge", "Ge", "Si", "Si", "Ge"], "positions_A": [[0.0, 0.0, 0.981], [0.0, 1.392, 2.942], [1.969, 2.784, 2.942], [1.969, 4.176, 0.981], [0.0, 0.0, 4.903], [0.0, 1.392, 6.864], [1.969, 2.784, 6.864], [1.969, 4.176, 4.903], [0.0, 5.568, 0.981], [0.0, 6.96, 2.942], [1.969, 8.352, 2.942], [1.969, 9.744, 0.981], [0.0, 5.568, 4.903], [0.0, 6.96, 6.864], [1.969, 8.352, 6.864], [1.969, 9.744, 4.903], [3.937, 0.0, 0.981], [3.937, 1.392, 2.942], [5.906, 2.784, 2.942], [5.906, 4.176, 0.981], [3.937, 0.0, 4.903], [3.937, 1.392, 6.864], [5.906, 2.784, 6.864], [5.906, 4.176, 4.903], [3.937, 5.568, 0.981], [3.937, 6.96, 2.942], [5.906, 8.352, 2.942], [5.906, 9.744, 0.981], [3.937, 5.568, 4.903], [3.937, 6.96, 6.864], [5.906, 8.352, 6.864], [5.906, 9.744, 4.903]]}, "structure_after_relaxing": {"cell_A": [[7.874, 0.0, 0.0], [0.0, 11.136, 0.0], [0.0, 0.0, 7.83]], "symbols": ["Si", "Ge", "Ge", "Si", "Ge", "Si", "Ge", "Si", "Si", "Si", "Ge", "Si", "Ge", "Si", "Ge", "Ge", "Ge", "Ge", "Si", "Si", "Ge", "Ge", "Si", "Ge", "Ge", "Ge", "Si", "Ge", "Ge", "Si", "Si", "Ge"], "positions_A": [[0.013, -0.002, 0.949], [-0.022, 1.399, 2.902], [1.96, 2.839, 2.93], [1.938, 4.222, 0.972], [-0.017, 0.026, 4.924], [-0.022, 1.399, 6.885], [1.93, 2.81, 6.861], [1.955, 4.197, 4.903], [-0.013, 5.567, 0.978], [-0.022, 6.945, 2.904], [1.929, 8.353, 2.897], [1.936, 9.767, 0.969], [0.014, 5.594, 4.894], [-0.023, 6.944, 6.883], [1.96, 8.323, 6.89], [1.957, 9.743, 4.902], [3.922, -0.03, 0.978], [3.96, 1.428, 2.922], [5.916, 2.808, 2.9], [5.94, 4.168, 0.972], [3.955, -0.001, 4.894], [3.961, 1.427, 6.865], [5.943, 2.782, 6.89], [5.919, 4.14, 4.901], [3.952, 5.537, 0.949], [3.959, 6.972, 2.924], [5.942, 8.323, 2.927], [5.94, 9.712, 0.97], [3.922, 5.566, 4.925], [3.958, 6.969, 6.865], [5.913, 8.295, 6.861], [5.919, 9.682, 4.901]]}}, "second_layer": {"material": "Ge", "cell": "four atoms", "unstrained_a_by_Vegards_law_A": 5.65, "mean_strain_in_plane_percent": -1.45, "strain_along_growth_axis_percent": 0.69, "mean_tensile_stress_in_plane_GPa": -2.7, "mean_bond_lengths_A": {"Ge–Ge": 2.429}, "band_gap_eV": {"HSE06": 0.691, "HSE06 with spin–orbit coupling": 0.602}, "HSE06_valleys_above_conduction_edge_eV": {"L": [0.26, 0.26, -0.0, -0.0], "Δ": [0.29, 0.29, 0.15], "X": [0.49, 0.49, 0.22], "Γ": [0.34]}, "r2SCAN_splitting_of_top_two_valence_bands_eV": 0.099, "structure_before_relaxing": {"cell_A": [[3.937, 0.0, 0.0], [0.0, 5.568, 0.0], [0.0, 0.0, 4.03]], "symbols": ["Ge", "Ge", "Ge", "Ge"], "positions_A": [[0.0, 0.0, 1.008], [0.0, 1.392, 3.023], [1.969, 2.784, 3.023], [1.969, 4.176, 1.008]]}, "structure_after_relaxing": {"cell_A": [[3.937, 0.0, 0.0], [0.0, 5.568, 0.0], [0.0, 0.0, 4.023]], "symbols": ["Ge", "Ge", "Ge", "Ge"], "positions_A": [[-0.0, 0.008, 1.006], [0.0, 1.384, 3.017], [1.969, 2.792, 3.017], [1.969, 4.168, 1.006]]}}, "superlattice_before_relaxing": {"cell_A": [[7.874, 0.0, 0.0], [0.0, 11.136, 0.0], [0.0, 0.0, 31.752]], "symbols": ["Si", "Ge", "Ge", "Si", "Ge", "Si", "Ge", "Si", "Si", "Si", "Ge", "Si", "Ge", "Si", "Ge", "Ge", "Ge", "Ge", "Si", "Si", "Ge", "Ge", "Si", "Ge", "Ge", "Ge", "Si", "Ge", "Ge", "Si", "Si", "Ge", "Si", "Ge", "Ge", "Si", "Ge", "Si", "Ge", "Si", "Si", "Si", "Ge", "Si", "Ge", "Si", "Ge", "Ge", "Ge", "Ge", "Si", "Si", "Ge", "Ge", "Si", "Ge", "Ge", "Ge", "Si", "Ge", "Ge", "Si", "Si", "Ge", "Ge", "Ge", "Ge", "Ge", "Ge", "Ge", "Ge", "Ge", "Ge", "Ge", "Ge", "Ge", "Ge", "Ge", "Ge", "Ge", "Ge", "Ge", "Ge", "Ge", "Ge", "Ge", "Ge", "Ge", "Ge", "Ge", "Ge", "Ge", "Ge", "Ge", "Ge", "Ge", "Ge", "Ge", "Ge", "Ge", "Ge", "Ge", "Ge", "Ge", "Ge", "Ge", "Ge", "Ge", "Ge", "Ge", "Ge", "Ge", "Ge", "Ge", "Ge", "Ge", "Ge", "Ge", "Ge", "Ge", "Ge", "Ge", "Ge", "Ge", "Ge", "Ge", "Ge", "Ge"], "positions_A": [[0.013, 11.134, 0.949], [7.852, 1.399, 2.902], [1.96, 2.839, 2.93], [1.938, 4.222, 0.972], [7.857, 0.026, 4.924], [7.852, 1.399, 6.885], [1.93, 2.81, 6.861], [1.955, 4.197, 4.903], [7.861, 5.567, 0.978], [7.852, 6.945, 2.904], [1.929, 8.353, 2.897], [1.936, 9.767, 0.969], [0.014, 5.594, 4.894], [7.852, 6.944, 6.883], [1.96, 8.323, 6.89], [1.957, 9.743, 4.902], [3.922, 11.106, 0.978], [3.96, 1.428, 2.922], [5.916, 2.808, 2.9], [5.94, 4.168, 0.972], [3.955, 11.135, 4.894], [3.961, 1.427, 6.865], [5.943, 2.782, 6.89], [5.919, 4.14, 4.901], [3.952, 5.537, 0.949], [3.959, 6.972, 2.924], [5.942, 8.323, 2.927], [5.94, 9.712, 0.97], [3.922, 5.566, 4.925], [3.958, 6.969, 6.865], [5.913, 8.295, 6.861], [5.919, 9.682, 4.901], [0.013, 11.134, 8.78], [7.852, 1.399, 10.733], [1.96, 2.839, 10.761], [1.938, 4.222, 8.802], [7.857, 0.026, 12.755], [7.852, 1.399, 14.716], [1.93, 2.81, 14.691], [1.955, 4.197, 12.734], [7.861, 5.567, 8.808], [7.852, 6.945, 10.735], [1.929, 8.353, 10.728], [1.936, 9.767, 8.799], [0.014, 5.594, 12.724], [7.852, 6.944, 14.713], [1.96, 8.323, 14.72], [1.957, 9.743, 12.732], [3.922, 11.106, 8.809], [3.96, 1.428, 10.753], [5.916, 2.808, 10.73], [5.94, 4.168, 8.803], [3.955, 11.135, 12.724], [3.961, 1.427, 14.696], [5.943, 2.782, 14.72], [5.919, 4.14, 12.732], [3.952, 5.537, 8.779], [3.959, 6.972, 10.755], [5.942, 8.323, 10.757], [5.94, 9.712, 8.801], [3.922, 5.566, 12.755], [3.958, 6.969, 14.696], [5.913, 8.295, 14.691], [5.919, 9.682, 12.731], [7.874, 0.008, 16.667], [7.874, 1.384, 18.678], [1.969, 2.792, 18.678], [1.969, 4.168, 16.667], [7.874, 0.008, 20.689], [7.874, 1.384, 22.701], [1.969, 2.792, 22.701], [1.969, 4.168, 20.689], [7.874, 0.008, 24.712], [7.874, 1.384, 26.724], [1.969, 2.792, 26.724], [1.969, 4.168, 24.712], [7.874, 0.008, 28.735], [7.874, 1.384, 30.746], [1.969, 2.792, 30.746], [1.969, 4.168, 28.735], [7.874, 5.576, 16.667], [7.874, 6.952, 18.678], [1.969, 8.36, 18.678], [1.969, 9.736, 16.667], [7.874, 5.576, 20.689], [7.874, 6.952, 22.701], [1.969, 8.36, 22.701], [1.969, 9.736, 20.689], [7.874, 5.576, 24.712], [7.874, 6.952, 26.724], [1.969, 8.36, 26.724], [1.969, 9.736, 24.712], [7.874, 5.576, 28.735], [7.874, 6.952, 30.746], [1.969, 8.36, 30.746], [1.969, 9.736, 28.735], [3.937, 0.008, 16.667], [3.937, 1.384, 18.678], [5.906, 2.792, 18.678], [5.906, 4.168, 16.667], [3.937, 0.008, 20.689], [3.937, 1.384, 22.701], [5.906, 2.792, 22.701], [5.906, 4.168, 20.689], [3.937, 0.008, 24.712], [3.937, 1.384, 26.724], [5.906, 2.792, 26.724], [5.906, 4.168, 24.712], [3.937, 0.008, 28.735], [3.937, 1.384, 30.746], [5.906, 2.792, 30.746], [5.906, 4.168, 28.735], [3.937, 5.576, 16.667], [3.937, 6.952, 18.678], [5.906, 8.36, 18.678], [5.906, 9.736, 16.667], [3.937, 5.576, 20.689], [3.937, 6.952, 22.701], [5.906, 8.36, 22.701], [5.906, 9.736, 20.689], [3.937, 5.576, 24.712], [3.937, 6.952, 26.724], [5.906, 8.36, 26.724], [5.906, 9.736, 24.712], [3.937, 5.576, 28.735], [3.937, 6.952, 30.746], [5.906, 8.36, 30.746], [5.906, 9.736, 28.735]]}, "superlattice_after_relaxing": {"cell_A": [[7.874, 0.0, 0.0], [0.0, 11.136, 0.0], [0.0, 0.0, 31.752]], "symbols": ["Si", "Ge", "Ge", "Si", "Ge", "Si", "Ge", "Si", "Si", "Si", "Ge", "Si", "Ge", "Si", "Ge", "Ge", "Ge", "Ge", "Si", "Si", "Ge", "Ge", "Si", "Ge", "Ge", "Ge", "Si", "Ge", "Ge", "Si", "Si", "Ge", "Si", "Ge", "Ge", "Si", "Ge", "Si", "Ge", "Si", "Si", "Si", "Ge", "Si", "Ge", "Si", "Ge", "Ge", "Ge", "Ge", "Si", "Si", "Ge", "Ge", "Si", "Ge", "Ge", "Ge", "Si", "Ge", "Ge", "Si", "Si", "Ge", "Ge", "Ge", "Ge", "Ge", "Ge", "Ge", "Ge", "Ge", "Ge", "Ge", "Ge", "Ge", "Ge", "Ge", "Ge", "Ge", "Ge", "Ge", "Ge", "Ge", "Ge", "Ge", "Ge", "Ge", "Ge", "Ge", "Ge", "Ge", "Ge", "Ge", "Ge", "Ge", "Ge", "Ge", "Ge", "Ge", "Ge", "Ge", "Ge", "Ge", "Ge", "Ge", "Ge", "Ge", "Ge", "Ge", "Ge", "Ge", "Ge", "Ge", "Ge", "Ge", "Ge", "Ge", "Ge", "Ge", "Ge", "Ge", "Ge", "Ge", "Ge", "Ge", "Ge", "Ge"], "positions_A": [[0.02, 11.122, 0.974], [7.854, 1.401, 2.909], [1.96, 2.836, 2.938], [1.939, 4.209, 0.979], [7.856, 0.023, 4.927], [7.853, 1.397, 6.886], [1.93, 2.808, 6.858], [1.955, 4.199, 4.905], [7.867, 5.549, 1.0], [7.854, 6.943, 2.907], [1.93, 8.347, 2.892], [1.937, 9.764, 0.966], [0.014, 5.594, 4.898], [7.852, 6.944, 6.884], [1.961, 8.321, 6.886], [1.956, 9.741, 4.897], [3.916, 11.112, 0.971], [3.959, 1.432, 2.919], [5.916, 2.805, 2.906], [5.937, 4.181, 0.998], [3.957, 11.13, 4.888], [3.962, 1.425, 6.862], [5.945, 2.779, 6.889], [5.92, 4.138, 4.905], [3.945, 5.525, 0.968], [3.958, 6.973, 2.928], [5.942, 8.316, 2.93], [5.938, 9.736, 1.001], [3.922, 5.564, 4.928], [3.959, 6.968, 6.867], [5.913, 8.293, 6.864], [5.921, 9.676, 4.904], [0.014, 11.132, 8.778], [7.852, 1.398, 10.728], [1.959, 2.84, 10.754], [1.937, 4.221, 8.797], [7.855, 0.022, 12.75], [7.849, 1.415, 14.692], [1.939, 2.789, 14.656], [1.957, 4.202, 12.725], [7.861, 5.563, 8.803], [7.852, 6.941, 10.726], [1.927, 8.35, 10.723], [1.935, 9.766, 8.796], [0.012, 5.595, 12.717], [7.851, 6.97, 14.684], [1.97, 8.309, 14.697], [1.957, 9.745, 12.725], [3.921, 11.105, 8.808], [3.961, 1.431, 10.753], [5.917, 2.807, 10.719], [5.94, 4.167, 8.796], [3.957, 11.125, 12.72], [3.963, 1.413, 14.692], [5.933, 2.77, 14.683], [5.918, 4.14, 12.715], [3.952, 5.535, 8.78], [3.96, 6.972, 10.755], [5.945, 8.317, 10.754], [5.941, 9.711, 8.802], [3.925, 5.562, 12.756], [3.962, 6.965, 14.697], [5.905, 8.302, 14.69], [5.919, 9.678, 12.726], [7.866, 0.021, 16.639], [7.871, 1.381, 18.668], [1.968, 2.795, 18.667], [1.965, 4.183, 16.658], [7.875, 0.012, 20.686], [7.874, 1.386, 22.7], [1.968, 2.796, 22.702], [1.968, 4.166, 20.685], [7.873, 0.011, 24.714], [7.874, 1.386, 26.728], [1.969, 2.793, 26.729], [1.968, 4.17, 24.716], [7.876, 0.014, 28.742], [7.877, 1.367, 30.772], [1.957, 2.814, 30.781], [1.967, 4.163, 28.745], [7.867, 5.595, 16.644], [7.871, 6.952, 18.673], [1.967, 8.364, 18.682], [1.964, 9.74, 16.671], [7.875, 5.577, 20.685], [7.874, 6.951, 22.701], [1.968, 8.361, 22.705], [1.969, 9.736, 20.694], [7.873, 5.58, 24.718], [7.874, 6.955, 26.734], [1.97, 8.363, 26.73], [1.968, 9.737, 24.717], [7.877, 5.577, 28.746], [7.876, 6.924, 30.779], [1.957, 8.372, 30.772], [1.967, 9.734, 28.745], [3.944, 0.001, 16.674], [3.94, 1.382, 18.68], [5.906, 2.797, 18.669], [5.911, 4.155, 16.638], [3.936, 0.013, 20.695], [3.937, 1.387, 22.705], [5.906, 2.796, 22.702], [5.905, 4.169, 20.685], [3.937, 0.009, 24.713], [3.937, 1.383, 26.725], [5.905, 2.795, 26.736], [5.906, 4.169, 24.719], [3.935, 0.018, 28.742], [3.935, 1.401, 30.751], [5.918, 2.805, 30.786], [5.907, 4.167, 28.755], [3.946, 5.587, 16.647], [3.94, 6.952, 18.671], [5.907, 8.367, 18.673], [5.909, 9.71, 16.636], [3.936, 5.578, 20.684], [3.937, 6.952, 22.698], [5.906, 8.362, 22.698], [5.905, 9.74, 20.686], [3.937, 5.578, 24.71], [3.937, 6.951, 26.723], [5.904, 8.365, 26.727], [5.906, 9.736, 24.712], [3.934, 5.579, 28.736], [3.934, 6.957, 30.746], [5.916, 8.351, 30.747], [5.907, 9.739, 28.742]]}, "run_times": ["r²SCAN+rVV10 relaxation of a strained layer in VASP, 2 runs (4 to 32 atoms): 178 to 1,684 s each on 16 vCPUs (AMD EPYC, Intel Xeon).", "r²SCAN and HSE06 levels of a strained layer in VASP, 2 runs (4 to 32 atoms): 236 to 1,600 s each on 16 vCPUs (AMD EPYC, Intel Xeon).", "r²SCAN levels of a strained layer, without and with spin–orbit coupling, in VASP, 2 runs (4 to 32 atoms): 69 to 621 s each on 16 vCPUs (AMD EPYC, Intel Xeon).", "r²SCAN relaxation of the superlattice in VASP (128 atoms): 2,000 s on 60 vCPUs (AMD EPYC)."]}